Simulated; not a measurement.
{"formula": "Ag2SiSe3", "space_group": "P2_1/c", "property": "point defect", "of": {"defect": "Br on Se's site", "site": ["Se", "4e", 0.3874, 0.6964, 0.1523]}, "method": {"name": "r²SCAN supercell at one k-point, searched from several starting structures in PBEsol, corrected for its size, and set against HSE06's band edges", "program": "VASP 6.6.1, with our DFT code for the band edges and the permittivity, and pydefect 0.10.1 for the correction"}, "notes": ["Only the nearest neighbours are listed, so longer bonds may be left out.", "The remaining notes are on the crystal's structure and ground state.", "r²SCAN puts Cu's and Ag's filled d levels too high, so such a compound's gap is typically 0.6 to 1.1 eV too narrow, and can close."], "caution": "Some of these results are doubtful; see the notes after them.", "structure": {"cell": {"a": 6.865, "b": 6.967, "c": 13.838, "beta": 117.86}, "sites": [["Ag", "4e", 0.013, 0.1344, 0.3654], ["Ag", "4e", 0.266, 0.5412, 0.7605], ["Si", "4e", 0.341, 0.6551, 0.4993], ["Se", "4e", 0.0387, 0.7473, 0.8476], ["Se", "4e", 0.3448, 0.1772, 0.0239], ["Se", "4e", 0.3874, 0.6964, 0.1523]], "relaxed_in": "r²SCAN", "starting_structure": "a guess, made by putting other elements into another crystal's structure, and relaxing or resizing it with learned potentials"}, "values": {"stable_charges": null, "transition_levels": null, "formation_energy_with_fermi_level_at_valence_band_top_eV": null, "formation_energy_with_fermi_level_in_mid_gap_eV": null}, "ground_state": {"method": "r²SCAN", "program": "our DFT code", "energy_above_hull_meV_per_atom": 18, "magnetic_order": "none"}, "notes_on_the_results": {"notes": ["Charges from +1 to −3 were calculated, in a supercell of 48 atoms whose images lie 9.8 Å apart. There, at one mean-value k-point, away from Γ, VASP relaxed 21 defect structures with PBEsol, and then, with r²SCAN, the best at each charge that the defect held. A relaxation stops, often at its first step in the second functional, once it is predicted to gain under 4 meV more in the first or 8 meV in the second, and that gain is counted. One that runs out of steps may have up to 50 meV left. The size correction (after Kumagai and Oba) uses a static permittivity of 10.3 to 12.2 by axis. Of three sites it is on the one that is lowest at a charge of +1, by 0.12 and 0.62 eV in PBEsol. Its other charges were started only there, and on another site its levels may differ.", "The band edges are HSE06's, by our DFT code, 1.7 eV apart. Aligned by the mean electrostatic potential, HSE06's valence-band top lies 0.39 eV below r²SCAN's, and its conduction-band bottom 0.18 eV above r²SCAN's, whose gap is 1.11 eV with the supercell's settings. Unless it is said below, a deep level stays put while those edges move, so its depth changes by that edge's shift.", "The defect's levels aren't settled, since at a charge of 0 and −3 the whole cell rearranged. Started from the same rearrangement, the perfect supercell gains nothing that matters in PBEsol, so the rearrangement is the defect's own, and reaches too far for this cell.", "The study goes on without counting those runs of the defect, so none of the numbers below is settled. That leaves no calculated state at a charge of −3, though one there may be stable. It may lie far lower, so any formation energy below may be far too high, and any charge beyond those that were calculated is a guess. As the Fermi level rises through the gap, the defect's charge goes from +1 to −1. (+1/−1) isn't settled: at a charge of 0, a state that holds its electron may be missing. Whatever that state's energy, the charges +1 and −1 cross 1.54 eV above the valence-band top and 0.14 eV below the conduction-band bottom, so the donor level is at least that deep. The charge of −1 may not be stable at all, since the state at a charge of 0 may lie lower.", "At a charge of +1, it has 1 Si at 2.27 Å, where Se had 1 Si at 2.24 Å and 3 Ag at 2.68 to 2.73 Å (of which 3 Ag are now 3.20 to 3.52 Å away), and 2 Ag atoms have moved 0.8 to 1.0 Å off their sites. At a charge of −1, it has 1 Si at 2.56 Å and 2 Ag at 2.73 to 2.80 Å, where Se had 1 Si at 2.24 Å and 3 Ag at 2.68 to 2.73 Å (of which 1 Ag is now 3.67 Å away), and lies 0.8 Å off the site, and 3 Ag atoms have moved 1.1 to 1.3 Å off their sites.", "Formation energy, not settled: 0.66 eV with the Fermi level in mid-gap (−0.18 eV at the valence-band top and 1.21 eV at the conduction-band bottom), under the conditions of growth that favour the defect most, with chemical potentials, counted from the elements at 0 K, of −1.08 eV for Br and −0.54 eV for Se, in equilibrium with elemental Ag, Br₂ gas at 1000 K and 1 bar, solid Ag₈SiSe₆ from Alexandria and solid SiSe₂ (structure by analogy). Where the energy is below zero, the defect would form until it had moved the Fermi level. These energies put the crystal 18 meV per atom above its competing phases of other formulas, which is within the functional's error, so it is taken as level with them, which narrows the chemical potentials' range or fixes them.", "At a charge of 0 and −3 at least one starting structure didn't settle, or rearranged the whole cell, and is left out.", "These further numbers aren't settled. States at a charge of 0 and −3 aren't counted, since the whole cell rearranged. If they are counted, then by r²SCAN's own states, at +1, 0, −1, −2 and −3, (+1/0) lies 0.25 eV inside the conduction band, the uncounted state at a charge of 0 misses being stable by 0.39 eV and the uncounted state at a charge of −3 misses being stable by 1.49 eV.", "The remaining notes are on the crystal's structure and ground state.", "An estimate puts this formula's other structure higher. It rests on a stored DFT result in our DFT code's r²SCAN+rVV10, shifted by a fit to the scale of our DFT code's r²SCAN. Only the shift depends on a structure that a learned potential relaxed."], "on_the_method": {"known_error": "Twenty donors' levels were 0.15 eV from measured ones on average, but the seven deeper than 0.1 eV were 0.4 off and the worst 1.4; formation energies were 0.5 eV off for Schottky and Frenkel pairs, nearly all in halides, and a like calculation of neutral oxygen vacancies was 0.8 eV off."}}, "run_times": {"this_property": ["Our DFT code, r²SCAN single point (24 atoms, 18 k-points): 22 s on 4 vCPUs (AMD EPYC).", "Our DFT code, HSE06 single point with band energies (24 atoms, 36 k-points, bands at 3 k-points): 8.3 min on 32 vCPUs (AMD EPYC).", "Our DFT code, r²SCAN single point with band energies (24 atoms, 36 k-points, bands at 4 k-points): 13 s on 16 vCPUs (AMD EPYC).", "Our DFT code, r²SCAN DFPT Γ-point phonons, permittivity and Born charges with their ground state (24 atoms, 48 k-points, further k-points of its own for the field's response): 8.9 min on 16 vCPUs (AMD EPYC).", "pydefect, finite-size charge corrections, 23 runs: 2 to 4 s each on 4 vCPUs, summing to 64 s.", "Its runs, timed or not, include those on the perfect crystal, and any on an element, but not those behind its hull of competing phases."]}}